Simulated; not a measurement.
{"material": "amorphous Ge₂₅Si₇Te₆₈", "family": "chalcogenide glasses", "design": {"Ge": 25, "As": 0, "Sb": 0, "Si": 7, "Ga": 0, "chalcogens": {"Te": 100}}, "nominal_atomic_percent": {"Ge": 25, "Si": 7, "Te": 68.0}, "method": "A learned potential (a NEP fitted to r²SCAN-D3) cooled 16 melts of about 400 atoms from 1400 K at 0.5 K/ps in LAMMPS. The melts were cooled under 0.1 GPa, which was then released. The densities and neighbours are the potential's, at 300 K, over the 16 that stayed amorphous. The mean coordination counts an atom's neighbours, which lie within 1.18 times the sum of the covalent radii. The neighbours are counted in the same way. The rest are means over small cells, which the potential quenched faster. r²SCAN-D3 in the DFT code relaxed the atoms without spin, in a cell whose volume the potential had set, and HSE06 was run on the result. A gap lies between a cell's highest filled and lowest empty levels at Γ. The gap without tail states leaves about four orbitals per hundred atoms out of each band. The formation energy is from the elements' crystals, with no correction. The quench is many orders of magnitude faster than any real melt's, and the glass has no hydrogen or pores, so a deposited film may be denser or lighter. This composition may crystallise or unmix when it is really melted. In tests r²SCAN-D3 lowered the potential's resting cells by 20 to 75 meV/atom, so the potential's structures are approximate.", "check_against_measurements": {"summary": "This method's density was compared with 44 bulk chalcogenide glasses. It was 5% low on average and 12% low at worst, and a change between any two was off by 4.4% (root mean square). Between like glasses of one series it did no better than keeping the volume of an atom constant. The error follows the composition, for a reason that is unchecked. Ge–As–Se glasses with at most 25% Ge and at least 60% Se were 6 to 10% too light and GeS₂ 12%, while selenides with 33 to 40% Ge were within 2%, glasses with Ga within about 3%, and tellurides 0 to 5% too light. The number density is the same quantity over the known mean mass, so it has the same errors. No deposited film was compared, and nor was any gap, formation energy or coordination number.", "properties": {"density": {"bar": "met", "least_change_taken_as_resolved": "13%"}, "number density": {"bar": "met", "least_change_taken_as_resolved": "13%"}}}, "density_g_per_cm3": {"mean": 5.078, "standard_error": 0.008}, "atoms_per_nm3": {"mean": 28.608, "standard_error": 0.047}, "mean_coordination": {"mean": 2.715, "standard_error": 0.007}, "formation_energy_ev_per_atom": {"mean": 0.048, "standard_error": 0.005}, "r2scan_gap_ev": {"mean": 0.521, "standard_error": 0.047}, "r2scan_gap_without_tail_states_ev": {"mean": 0.983, "standard_error": 0.033}, "hse06_gap_ev": {"mean": 0.793, "standard_error": 0.06}, "hse06_gap_without_tail_states_ev": {"mean": 1.329, "standard_error": 0.038}, "each_glass_density_g_per_cm3": [5.069, 5.075, 5.058, 5.161, 5.055, 5.095, 5.047, 5.054, 5.059, 5.117, 5.046, 5.088, 5.039, 5.126, 5.079, 5.076], "neighbours": {"Ge": {"Ge": {"number": 0.316, "distance_angstrom": 2.551}, "Si": {"number": 0.031, "distance_angstrom": 2.437}, "Te": {"number": 3.47, "distance_angstrom": 2.682}}, "Si": {"Ge": {"number": 0.109, "distance_angstrom": 2.437}, "Si": {"number": 0.112, "distance_angstrom": 2.364}, "Te": {"number": 3.779, "distance_angstrom": 2.537}}, "Te": {"Ge": {"number": 1.276, "distance_angstrom": 2.682}, "Si": {"number": 0.389, "distance_angstrom": 2.537}, "Te": {"number": 0.513, "distance_angstrom": 2.874}}}, "small_cells": {"asked": 6, "relaxed": 6, "with_hse06": 6, "whose_relaxation_ended_early": 0, "with_crystalline_order": 0}, "run_times": ["a learned potential's quench at 0.5 K/ps in LAMMPS, 4 melts to a run, 4 runs (400 atoms): 4,126 to 4,350 s each on 4 vCPUs (Intel Xeon).", "a learned potential's quench of 6 small cells in LAMMPS (81 atoms): 146 s on 4 vCPUs (Intel Xeon).", "r²SCAN-D3 relaxation, 6 runs (79 to 81 atoms): 162 to 634 s each on 16 vCPUs (AMD EPYC, Intel Xeon).", "r²SCAN-D3 single point, 6 runs (79 to 81 atoms): 9 to 27 s each on 16 vCPUs (AMD EPYC, Intel Xeon).", "HSE06 single point, 6 runs (79 to 81 atoms): 27 to 53 s each on 16 vCPUs (AMD EPYC, Intel Xeon)."]}